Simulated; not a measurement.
{"material": "MoSi₂N₄ on BiClTe", "family": "stacked monolayers of unlike semiconductors", "design": {"first": "BiClTe", "second": "MoSi2N4"}, "what": "The band offsets of one monolayer on another. The barrier for an electron is the second sheet's conduction edge less the first's, and for a hole the first's valence edge less the second's. Where a sheet's two faces are of different elements, the one named last faces the other sheet. A polar sheet's free structure may be given either way up. No sheet's stability was tested. Structures are Cartesian, in Å.", "method": "The programs are VASP 6.6.1 (our patched build r9) and our DFT code, both without spin polarisation. Each free sheet is relaxed in r²SCAN+rVV10 in VASP, within its structure type, after a rough relaxation in PBEsol. Its band edges against the vacuum are from HSE06 in VASP, plus a shift by spin–orbit coupling. Its r²SCAN edges, which are given for comparison, are also VASP's, without the coupling. For BiClTe, the spin–orbit shift is the difference between HSE06's bands with and without the coupling, in our DFT code. That sheet's bands are then interpolated onto a finer k-mesh, with the help of r²SCAN's bands with the coupling, also from our DFT code. The rise in the vacuum level across BiClTe is from HSE06 in VASP, plus what the coupling adds to it in our DFT code's HSE06. For MoSi₂N₄, the spin–orbit shift is from r²SCAN in VASP. A slightly strained common cell gives the spacing, the binding and the dipole that joining makes, which is added to the offsets. The stack is relaxed in r²SCAN+rVV10 in VASP, with no dipole correction. Its binding and dipole are from single points in r²SCAN+rVV10 in our DFT code, with a dipole correction and without spin–orbit coupling. The common cell stands for a twisted or incommensurate stack, on which the spacing and binding depend. The sheets' mixing of states and screening of each other are left out, as are excitons, and an alloy is one ordered cell. The check against measurements used only VASP, with spin–orbit shifts from r²SCAN, so the steps in our DFT code are untested against measurement.", "check_against_measurements": {"summary": "No barrier for electrons was scored against a measurement in this family. Five between dichalcogenides of Mo, W or Pt were missed by 0.07 eV on average (Baranowski 2017, Li 2021, Catanzaro 2023, Zhao 2024, Zhang 2025). The one that was found for another sheet, from MoS₂ into BN, is converted from two measurements for holes that disagree (Xing 2020, Huberich 2026), and the calculation is 1.3 eV under their mean. The barrier for holes failed its check, mostly through doubtful measurements that it missed by up to 2.8 eV, as from WSe₂ into SnS₂ (Zribi 2019). It was 0.4 to 0.5 eV too small into BN from three dichalcogenides (Ulstrup 2019, Sushko 2020, Magorrian 2022), and 0.4 too large from MoSe₂ into PbI₂ (Xiao 2020). From WS₂ into GaS it is 0.97 eV, against 0.58 for stoichiometric GaS and 0.92 for a sulphur-poor film (Lu 2021). The least change below is a guess from those misses. No binding energy was checked.", "properties": {"barrier for electrons": {"bar": "unchecked", "least_change_taken_as_resolved": "0.6 eV"}}, "failed": {"barrier for holes": "an error in a change of 1.12 eV, against a bar of 0.35 and 1.07 for predicting no change, mostly through three doubtful measurements among nine"}}, "caution": "Some of these results are doubtful; see the notes after them.", "first": {"name": "BiClTe", "formula": "BiTeCl", "structure_type": "octahedra, like CdI₂", "edges_against_the_facing_vacuum_eV": {"r2SCAN": {"valence": -6.131, "conduction": -3.958}, "HSE06": {"valence": -6.347, "conduction": -3.876}, "HSE06_with_spin_orbit_shift": {"valence": -5.883, "conduction": -4.546}}, "edges_in_this_cell's_zone": ["Γ", "Γ"], "gap_eV": 1.337, "least_direct_gap_eV": 1.337, "vacuum_rise_from_far_to_facing_side_eV": -1.3, "before_relaxing": {"symbols": ["Cl", "Bi", "Te"], "cell": [[3.7752, 0.0, 0.0], [-1.8876, 3.269419, 0.0], [0.0, 0.0, 17.550974]], "positions": [[0.0, 2.179613, 7.0], [0.0, 0.0, 8.489593], [1.8876, 1.089806, 10.550974]]}, "relaxed": {"symbols": ["Cl", "Bi", "Te"], "cell": [[4.247868, 0.0, 0.0], [-2.123934, 3.678762, 0.0], [0.0, 0.0, 17.38931]], "positions": [[-0.0, 2.452508, 7.0], [-0.0, 0.0, 8.623537], [2.123934, 1.226254, 10.38931]]}}, "second": {"name": "MoSi2N4", "formula": "MoSi2N4", "structure_type": "seven planes, like MoSi₂N₄", "edges_against_the_facing_vacuum_eV": {"r2SCAN": {"valence": -5.444, "conduction": -3.516}, "HSE06": {"valence": -5.892, "conduction": -3.493}, "HSE06_with_spin_orbit_shift": {"valence": -5.893, "conduction": -3.497}}, "edges_in_this_cell's_zone": ["Γ", "K"], "gap_eV": 2.396, "least_direct_gap_eV": 2.538, "vacuum_rise_from_far_to_facing_side_eV": -0.0, "before_relaxing": {"symbols": ["N", "Si", "N", "Mo", "N", "Si", "N"], "cell": [[2.9484, 0.0, 0.0], [-1.4742, 2.553389, 0.0], [0.0, 0.0, 21.283563]], "positions": [[1.4742, 0.85113, 7.0], [0.0, 1.70226, 7.643982], [0.0, 1.70226, 9.463982], [0.0, 0.0, 10.641782], [0.0, 1.70226, 11.819581], [0.0, 1.70226, 13.639581], [1.4742, 0.85113, 14.283563]]}, "relaxed": {"symbols": ["N", "Si", "N", "Mo", "N", "Si", "N"], "cell": [[2.891217, 0.0, 0.0], [-1.445609, 2.503867, 0.0], [0.0, 0.0, 20.957404]], "positions": [[1.445609, 0.834622, 7.0], [0.0, 1.669245, 7.495911], [0.0, 1.669245, 9.231317], [0.0, -0.0, 10.478702], [0.0, 1.669245, 11.726088], [0.0, 1.669245, 13.461494], [1.445609, 0.834622, 13.957404]]}}, "alignment": "type I, with both carriers lowest in BiClTe", "barriers_from_first_into_second_eV": {"electron": 0.932, "hole": 0.127}, "stack": {"principal_strains": [[0.0105, 0.0105], [-0.0102, -0.0102]], "spacing_A": 3.551, "rigid_binding_meV_per_A2": 13.96, "rise_of_second_sheet_by_the_dipole_eV": -0.117, "before_relaxing": {"symbols": ["Cl", "Bi", "Te", "Cl", "Bi", "Te", "Cl", "Bi", "Te", "Cl", "Bi", "Te", "N", "Si", "N", "Mo", "N", "Si", "N", "N", "Si", "N", "Mo", "N", "Si", "N", "N", "Si", "N", "Mo", "N", "Si", "N", "N", "Si", "N", "Mo", "N", "Si", "N", "N", "Si", "N", "Mo", "N", "Si", "N", "N", "Si", "N", "Mo", "N", "Si", "N", "N", "Si", "N", "Mo", "N", "Si", "N", "N", "Si", "N", "Mo", "N", "Si", "N", "N", "Si", "N", "Mo", "N", "Si", "N"], "cell": [[8.585154, 0.0, 0.0], [-4.292576, 7.434962, 0.0], [0.0, 0.0, 27.631714]], "positions": [[0.0, 2.478321, 7.0], [0.0, 0.0, 8.623537], [2.146289, 1.23916, 10.38931], [-2.146288, 6.195801, 7.0], [-2.146288, 3.717481, 8.623537], [1e-06, 4.956641, 10.38931], [4.292577, 2.478321, 7.0], [4.292577, 0.0, 8.623537], [6.438866, 1.23916, 10.38931], [2.146289, 6.195801, 7.0], [2.146289, 3.717481, 8.623537], [4.292578, 4.956641, 10.38931], [6.033436, 3.474427, 20.631714], [-1.120858, 4.300534, 20.135803], [-1.120858, 4.300534, 18.400397], [-2.551718, 5.126641, 17.153012], [-1.120858, 4.300534, 15.905626], [-1.120858, 4.300534, 14.17022], [6.033436, 3.474427, 13.67431], [0.31, 3.474427, 20.631714], [1.74086, 4.300534, 20.135803], [1.74086, 4.300534, 18.400397], [0.310001, 5.126641, 17.153012], [1.74086, 4.300534, 15.905626], [1.74086, 4.300534, 14.17022], [0.31, 3.474427, 13.67431], [3.171718, 3.474427, 20.631714], [4.602578, 4.300534, 20.135803], [4.602578, 4.300534, 18.400397], [3.171719, 5.126641, 17.153012], [4.602578, 4.300534, 15.905626], [4.602578, 4.300534, 14.17022], [3.171718, 3.474427, 13.67431], [7.464295, 0.996106, 20.631714], [0.31, 1.822213, 20.135803], [0.31, 1.822213, 18.400397], [-1.120859, 2.648321, 17.153012], [0.31, 1.822213, 15.905626], [0.31, 1.822213, 14.17022], [7.464295, 0.996106, 13.67431], [1.740859, 0.996106, 20.631714], [3.171718, 1.822213, 20.135803], [3.171718, 1.822213, 18.400397], [1.740859, 2.648321, 17.153012], [3.171718, 1.822213, 15.905626], [3.171718, 1.822213, 14.17022], [1.740859, 0.996106, 13.67431], [4.602577, 0.996106, 20.631714], [6.033437, 1.822213, 20.135803], [6.033437, 1.822213, 18.400397], [4.602577, 2.648321, 17.153012], [6.033437, 1.822213, 15.905626], [6.033437, 1.822213, 14.17022], [4.602577, 0.996106, 13.67431], [4.602577, 5.952748, 20.631714], [-2.551717, 6.778854, 20.135803], [-2.551717, 6.778854, 18.400397], [0.31, 0.17, 17.153012], [-2.551717, 6.778854, 15.905626], [-2.551717, 6.778854, 14.17022], [4.602577, 5.952748, 13.67431], [-1.120859, 5.952748, 20.631714], [0.310001, 6.778854, 20.135803], [0.310001, 6.778854, 18.400397], [3.171718, 0.17, 17.153012], [0.310001, 6.778854, 15.905626], [0.310001, 6.778854, 14.17022], [-1.120859, 5.952748, 13.67431], [1.740859, 5.952748, 20.631714], [3.171719, 6.778854, 20.135803], [3.171719, 6.778854, 18.400397], [6.033436, 0.17, 17.153012], [3.171719, 6.778854, 15.905626], [3.171719, 6.778854, 14.17022], [1.740859, 5.952748, 13.67431]]}, "relaxed": {"symbols": ["Cl", "Bi", "Te", "Cl", "Bi", "Te", "Cl", "Bi", "Te", "Cl", "Bi", "Te", "N", "Si", "N", "Mo", "N", "Si", "N", "N", "Si", "N", "Mo", "N", "Si", "N", "N", "Si", "N", "Mo", "N", "Si", "N", "N", "Si", "N", "Mo", "N", "Si", "N", "N", "Si", "N", "Mo", "N", "Si", "N", "N", "Si", "N", "Mo", "N", "Si", "N", "N", "Si", "N", "Mo", "N", "Si", "N", "N", "Si", "N", "Mo", "N", "Si", "N", "N", "Si", "N", "Mo", "N", "Si", "N"], "cell": [[8.585154, 0.0, 0.0], [-4.292576, 7.434962, 0.0], [0.0, 0.0, 27.890897]], "positions": [[-0.001888, 2.47558, 7.000543], [-0.000753, -0.000377, 8.603585], [2.149056, 1.240897, 10.347253], [-2.149597, 6.195611, 7.000555], [-2.147539, 3.716783, 8.603434], [0.000699, 4.957007, 10.351926], [4.293021, 2.478491, 7.0], [4.292101, 0.000341, 8.602723], [6.434843, 1.239457, 10.349917], [2.148124, 6.196999, 7.000496], [2.146301, 3.716983, 8.60272], [4.290716, 4.953037, 10.349884], [6.033817, 3.474728, 20.890897], [-1.120246, 4.300946, 20.384795], [-1.120749, 4.30064, 18.650847], [-2.552084, 5.126061, 17.395856], [-1.121653, 4.300089, 16.138665], [-1.120428, 4.3005, 14.406092], [6.034, 3.474661, 13.895627], [0.310423, 3.474763, 20.890413], [1.741478, 4.301001, 20.384722], [1.740929, 4.300794, 18.650739], [0.309629, 5.126513, 17.395026], [1.740279, 4.300361, 16.138767], [1.741452, 4.300573, 14.406212], [0.310527, 3.472636, 13.900217], [3.172115, 3.47473, 20.890358], [4.603245, 4.300943, 20.384705], [4.602659, 4.300498, 18.650733], [3.171343, 5.126269, 17.395438], [4.602018, 4.299768, 16.138552], [4.603213, 4.300454, 14.405841], [3.171512, 3.473834, 13.897593], [7.464652, 0.996411, 20.890513], [0.310635, 1.822659, 20.384919], [0.309992, 1.822511, 18.651278], [-1.121621, 2.648409, 17.39587], [0.308863, 1.822426, 16.143206], [0.310273, 1.822352, 14.412622], [7.466495, 0.995752, 13.904718], [1.741275, 0.996423, 20.890593], [3.172349, 1.822643, 20.384736], [3.171993, 1.82242, 18.650896], [1.740683, 2.648484, 17.396106], [3.171786, 1.822278, 16.140605], [3.172462, 1.822439, 14.408903], [1.740108, 0.995317, 13.911268], [4.602988, 0.996387, 20.890357], [6.034065, 1.822685, 20.384701], [6.033409, 1.822372, 18.650734], [4.602364, 2.64828, 17.395454], [6.032469, 1.822165, 16.138532], [6.033855, 1.822522, 14.405785], [4.602051, 0.996162, 13.897581], [4.602954, 5.953026, 20.890519], [-2.551077, 6.77928, 20.38491], [-2.551501, 6.778794, 18.651273], [0.309456, 0.169759, 17.396906], [-2.552122, 6.777858, 16.143239], [-2.55129, 6.778759, 14.412704], [4.603488, 5.954595, 13.904843], [-1.120413, 5.953035, 20.890388], [0.310663, 6.77926, 20.384721], [0.310229, 6.778856, 18.650733], [3.17172, 0.169883, 17.396092], [0.309547, 6.778493, 16.13874], [0.310438, 6.779139, 14.406274], [-1.121788, 5.953771, 13.900232], [1.741231, 5.953041, 20.890514], [3.172322, 6.779265, 20.384843], [3.171548, 6.778806, 18.651005], [6.03287, 0.169976, 17.395425], [3.170549, 6.778144, 16.141139], [3.17216, 6.778994, 14.409827], [1.741804, 5.953191, 13.896774]]}}, "notes_on_the_results": {"warnings": ["One barrier is too near zero for this method to settle the type of alignment.", "MoSi₂N₄ isn't polar when free, but distorts in the stack. By our DFT code's single point on that sheet alone, the vacuum level then falls by 0.03 eV across it (2% of the smaller gap), from the first sheet's side to the second's. The dipole and the barriers leave that step out. It may be an artefact of relaxing a polar stack with no dipole correction."]}, "run_times": ["HSE06 bands of a free sheet in our DFT code, on 12×12 k-points (3 atoms): 20 s on 16 vCPUs (Intel Xeon).", "HSE06 bands of a free sheet with spin–orbit coupling in our DFT code, on 12×12 k-points (3 atoms): 348 s on 16 vCPUs (Intel Xeon).", "r²SCAN bands of a free sheet with spin–orbit coupling in our DFT code, on 24×24 k-points (3 atoms): 67 s on 16 vCPUs (AMD EPYC).", "single point in r²SCAN+rVV10, in our DFT code, 3 runs (12 to 75 atoms): 15 to 95 s each on 8 vCPUs (AMD EPYC, Intel Xeon)."]}